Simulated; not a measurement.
{"material": "Bi on 3C-SiC(001)", "family": "contacts to silicon carbide", "design": {"semiconductor": "3C-SiC", "face": "(001)", "contact": "Bi"}, "name": "Bi on 3C-SiC(001)", "semiconductor": "3C-SiC", "semiconductor_face": "(001)", "contact": "Bi", "contact_structure": "arsenic type", "contact_space_group": "R-3m", "spin": "none, so any magnetic order is left out", "terminating_element": null, "segregated_element": null, "method": "Periodic cells of alternating semiconductor and contact, each with two interfaces and its own orientation of the contact, which takes the strain. The learned potential PET-MAD chose each cell's endings and arrangement. Our DFT code then relaxed all but the semiconductor's middle in r²SCAN (PAW, 480 eV). A barrier joins r²SCAN's Fermi level to the bulk's HSE06 band edges through the electrostatic potential in that middle, with spin–orbit coupling in the valence edge. It and the interface energy are means of the cell's two interfaces. The interface energy is against the bulk semiconductor and the strained contact, whose strain energy is the learned potential's, at the chemical potentials given, which are in the middle of any range that is left free, and against the pure element for any added atoms. That with no reservoir has each cell at the potentials that favour it least, of those that the two crystals allow. A relaxation has settled once its forces are under 0.12 eV/Å and the next step promises under 0.03 eV, or once they are under 0.35 eV/Å and two steps have gained under 0.03 eV.", "check_against_measurements": {"summary": "This method failed its comparison with measurements on such contacts. Against 8 published barriers of cleanly laid or reacted contacts on bare 6H-SiC, it was 0.39 eV off (root mean square), and 0.18 eV too high on average. Seven more, on oxygen-covered 3C-SiC, were 0.71 eV too low. Over all 15, the difference between two contacts was 0.51 eV off, which is worse than the 0.41 eV of predicting none, and had the right sign in only 12 of 23 pairs that differ by 0.2 eV or more. Most compounds, and interface energies, are unchecked. The calculated gaps are 0.11 to 0.14 eV under the measured ones in Hara's thesis (Kyoto University). So these values are this method's, and aren't known to be a real contact's.", "properties": {}}, "notes": ["every interface is clean and at 0 K; the search lets the outer 3 to 4 Å of each crystal mix, which for a reactive metal can take up most or all of the contact, as that may be only 11 Å thick", "the search is short and can miss the lowest arrangement, and the barriers have no image lowering or band bending", "the k-mesh is shifted to leave out the zone's centre, so states at a band's very edge aren't sampled; a negative barrier means that the Fermi level lies in the band, and its size is rough", "VASP supplied the band edges' small steps from the k-mesh to the true extrema, and the spin–orbit shift"], "electron_barrier_eV": 0.6, "hole_barrier_eV": 1.62, "hse06_band_gap_eV": 2.22, "interface_energy_J_per_m2": 1.57, "interface_energy_with_no_reservoir_J_per_m2": 1.87, "values_are": "means over the cells", "cells_without_a_result": 0, "barrier_standard_error_eV": 0.19, "barrier_standard_error_is": "from the 0.27 eV by which such a contact's cells usually scatter", "chemical_potentials_against_the_elements_eV": {"Si": -0.36, "C": -0.36, "Bi": 0.0}, "cells": [{"contact_face": "(11-20)", "contact_strains_percent": [3.7, -1.6], "area_angstrom2": 66.3, "formula": "C63Bi24Si70", "electron_barrier_eV": 0.51, "hole_barrier_eV": 1.71, "interface_energy_J_per_m2": 1.56, "k_mesh": [4, 4, 1], "largest_force_eV_per_angstrom": 0.099, "relaxation_settled": true, "thickest_mixed_layer_angstrom": 0.0, "contact_atoms": 24, "contact_atoms_over_3.6_angstrom_from_the_semiconductors": 16, "structure_from_the_learned_potential": {"lattice_angstrom": [[3.079, 6.157, 0.0], [-9.236, 3.079, 0.0], [2.766, -1.104, 37.331]], "species": ["Bi", "Bi", "Bi", "Bi", "Bi", "Bi", "Bi", "Bi", "Si", "Si", "Si", "Si", "Si", "Si", "Si", "C", "C", "C", "C", "C", "C", "C", "Si", "Si", "Si", "Si", "Si", "Si", "Si", "C", "C", "C", "C", "C", "C", "C", "Si", "Si", "Si", "Si", "Si", "Si", "Si", "C", "C", "C", "C", "C", "C", "C", "Si", "Si", "Si", "Si", "Si", "Si", "Si", "C", "C", "C", "C", "C", "C", "C", "Si", "Si", "Si", "Si", "Si", "Si", "Si", "C", "C", "C", "C", "C", "C", "C", "Si", "Si", "Si", "Si", "Si", "Si", "Si", "C", "C", "C", "C", "C", "C", "C", "Si", "Si", "Si", "Si", "Si", "Si", "Si", "C", "C", "C", "C", "C", "C", "C", "Si", "Si", "Si", "Si", "Si", "Si", "Si", "C", "C", "C", "C", "C", "C", "C", "Si", "Si", "Si", "Si", "Si", "Si", "Si", "C", "C", "C", "C", "C", "C", "C", "Si", "Si", "Si", "Si", "Si", "Si", "Si", "Bi", "Bi", "Bi", "Bi", "Bi", "Bi", "Bi", "Bi", "Bi", "Bi", "Bi", "Bi", "Bi", "Bi", "Bi", "Bi"], "cartesian_positions_angstrom": [[-3.835, 3.276, -15.737], [-2.415, 5.948, -15.758], [0.799, 1.722, -15.678], [-7.043, 7.495, -15.702], [-3.421, 7.747, -12.426], [-2.738, 1.504, -12.428], [-6.218, 4.626, -12.373], [0.055, 4.624, -12.377], [-1.54, 7.703, -10.432], [-4.327, 4.624, -10.35], [-1.833, 4.622, -10.352], [-1.161, 1.538, -10.285], [-4.999, 7.706, -10.286], [-7.979, 4.627, -10.281], [1.818, 4.618, -10.284], [-4.603, 3.065, -9.31], [-1.556, 6.181, -9.311], [-1.527, 3.091, -9.267], [-4.631, 6.155, -9.265], [1.568, 6.165, -9.234], [-7.727, 3.079, -9.234], [-7.698, 6.163, -9.225], [-0.001, 6.169, -8.207], [-6.157, 3.074, -8.206], [-3.071, 3.057, -8.182], [-3.086, 6.187, -8.182], [-0.002, 3.121, -8.153], [-6.157, 6.124, -8.154], [-9.236, 3.083, -8.105], [-3.08, 4.622, -7.112], [-3.084, 1.535, -7.093], [-3.076, 7.708, -7.093], [-0.004, 4.65, -7.084], [-6.154, 4.594, -7.085], [-0.003, 1.565, -7.067], [-6.155, 7.678, -7.067], [-4.613, 4.612, -5.996], [-1.545, 4.628, -5.997], [-4.618, 1.541, -5.993], [-4.612, 7.694, -5.985], [-1.545, 1.546, -5.985], [-7.694, 4.618, -5.984], [1.537, 4.623, -5.983], [-1.543, 3.088, -4.905], [-1.543, 6.16, -4.904], [-7.697, 6.159, -4.901], [1.538, 6.163, -4.9], [-4.615, 3.078, -4.904], [-4.614, 6.153, -4.905], [-7.696, 3.078, -4.9], [0.0, 0.0, -3.81], [0.0, 3.079, -3.81], [-6.157, 3.079, -3.81], [-6.157, 6.157, -3.81], [0.0, 6.157, -3.81], [-3.079, 3.079, -3.81], [-3.079, 6.157, -3.81], [0.0, 1.539, -2.721], [0.0, 4.618, -2.721], [-6.157, 4.618, -2.721], [-6.157, 7.696, -2.721], [-3.079, 1.539, -2.721], [-3.079, 4.618, -2.721], [-3.079, 7.696, -2.721], [-4.618, 7.696, -1.633], [-7.696, 4.618, -1.633], [-4.618, 1.539, -1.633], [-4.618, 4.618, -1.633], [1.539, 4.618, -1.633], [-1.539, 1.539, -1.633], [-1.539, 4.618, -1.633], [-7.696, 3.079, -0.544], [-7.696, 6.157, -0.544], [-4.618, 3.079, -0.544], [-4.618, 6.157, -0.544], [1.539, 6.157, -0.544], [-1.539, 3.079, -0.544], [-1.539, 6.157, -0.544], [-3.079, 6.157, 0.544], [-6.157, 3.079, 0.544], [0.0, 6.157, 0.544], [-3.079, 3.079, 0.544], [-6.157, 6.157, 0.544], [0.0, 0.0, 0.544], [0.0, 3.079, 0.544], [-3.079, 7.696, 1.633], [-6.157, 4.618, 1.633], [-3.079, 1.539, 1.633], [-3.079, 4.618, 1.633], [-6.157, 7.696, 1.633], [0.0, 1.539, 1.633], [0.0, 4.618, 1.633], [-1.539, 4.618, 2.721], [-4.618, 1.539, 2.721], [1.539, 4.618, 2.721], [-1.539, 1.539, 2.721], [-4.618, 4.618, 2.721], [-4.618, 7.696, 2.721], [-7.696, 4.618, 2.721], [-1.539, 6.157, 3.81], [-4.618, 3.079, 3.81], [1.539, 6.157, 3.81], [-1.539, 3.079, 3.81], [-4.618, 6.157, 3.81], [-7.696, 3.079, 3.81], [1.539, 3.079, 3.81], [0.001, 3.068, 4.896], [-0.0, 6.163, 4.896], [-6.156, 6.156, 4.895], [0.004, 0.007, 4.902], [-3.083, 3.067, 4.902], [-3.078, 6.153, 4.895], [-6.157, 3.077, 4.896], [-0.001, 4.616, 5.966], [-6.134, 7.701, 5.986], [-3.102, 4.608, 5.986], [-3.053, 7.693, 5.989], [-6.182, 4.617, 5.99], [-3.076, 1.534, 6.016], [-0.003, 1.539, 6.017], [1.545, 4.628, 7.034], [-1.545, 4.598, 7.035], [-4.66, 4.611, 7.069], [-4.575, 7.694, 7.068], [-7.7, 4.631, 7.113], [-1.535, 7.674, 7.113], [-1.539, 1.535, 7.121], [-4.618, 6.152, 8.149], [1.541, 3.121, 8.159], [-1.542, 6.105, 8.159], [1.542, 6.138, 8.175], [-1.543, 3.088, 8.177], [-7.671, 3.075, 8.188], [-4.644, 3.072, 8.188], [-3.085, 5.776, 9.196], [-6.151, 6.525, 9.199], [-0.004, 5.842, 9.229], [-6.142, 8.955, 9.227], [0.003, 3.384, 9.228], [-3.095, 3.346, 9.233], [-6.157, 3.079, 9.312], [0.124, 1.569, 11.278], [-3.208, 1.492, 11.283], [-3.16, 7.37, 11.315], [-6.079, 4.936, 11.315], [-3.559, 2.544, 15.088], [-6.408, 7.515, 15.038], [-1.793, 5.977, 15.052], [-8.163, 4.075, 15.092], [0.3, 4.879, 16.976], [-4.325, 6.423, 16.983], [-5.632, 3.643, 17.028], [-1.011, 2.1, 17.018], [-8.187, 4.138, 19.691], [-3.619, 2.609, 19.675], [-1.766, 5.953, 19.672], [-6.334, 7.484, 19.665]]}, "structure_relaxed_in_r2scan": {"lattice_angstrom": [[3.079, 6.157, 0.0], [-9.236, 3.079, 0.0], [2.768, -1.108, 37.297]], "species": ["Bi", "Bi", "Bi", "Bi", "Bi", "Bi", "Bi", "Bi", "Si", "Si", "Si", "Si", "Si", "Si", "Si", "C", "C", "C", "C", "C", "C", "C", "Si", "Si", "Si", "Si", "Si", "Si", "Si", "C", "C", "C", "C", "C", "C", "C", "Si", "Si", "Si", "Si", "Si", "Si", "Si", "C", "C", "C", "C", "C", "C", "C", "Si", "Si", "Si", "Si", "Si", "Si", "Si", "C", "C", "C", "C", "C", "C", "C", "Si", "Si", "Si", "Si", "Si", "Si", "Si", "C", "C", "C", "C", "C", "C", "C", "Si", "Si", "Si", "Si", "Si", "Si", "Si", "C", "C", "C", "C", "C", "C", "C", "Si", "Si", "Si", "Si", "Si", "Si", "Si", "C", "C", "C", "C", "C", "C", "C", "Si", "Si", "Si", "Si", "Si", "Si", "Si", "C", "C", "C", "C", "C", "C", "C", "Si", "Si", "Si", "Si", "Si", "Si", "Si", "C", "C", "C", "C", "C", "C", "C", "Si", "Si", "Si", "Si", "Si", "Si", "Si", "Bi", "Bi", "Bi", "Bi", "Bi", "Bi", "Bi", "Bi", "Bi", "Bi", "Bi", "Bi", "Bi", "Bi", "Bi", "Bi"], "cartesian_positions_angstrom": [[-3.848, 3.248, -15.63], [-2.389, 5.971, -15.661], [0.779, 1.694, -15.565], [-7.02, 7.517, -15.606], [-3.444, 7.748, -12.422], [-2.712, 1.49, -12.421], [-6.201, 4.601, -12.382], [0.041, 4.638, -12.379], [-1.54, 7.698, -10.441], [-4.33, 4.617, -10.346], [-1.83, 4.621, -10.345], [-1.156, 1.534, -10.29], [-5.001, 7.705, -10.291], [-7.967, 4.626, -10.283], [1.809, 4.612, -10.282], [-4.607, 3.059, -9.305], [-1.551, 6.179, -9.305], [-1.523, 3.087, -9.262], [-4.635, 6.152, -9.263], [1.565, 6.164, -9.232], [-7.723, 3.074, -9.233], [-7.697, 6.158, -9.214], [-0.001, 6.167, -8.207], [-6.157, 3.071, -8.207], [-3.071, 3.048, -8.187], [-3.088, 6.189, -8.186], [-0.001, 3.121, -8.152], [-6.156, 6.117, -8.153], [-9.236, 3.08, -8.109], [-3.079, 4.618, -7.112], [-3.081, 1.532, -7.086], [-3.077, 7.706, -7.086], [-0.004, 4.646, -7.077], [-6.154, 4.591, -7.077], [-0.004, 1.561, -7.062], [-6.153, 7.677, -7.062], [-4.611, 4.61, -5.999], [-1.547, 4.627, -5.999], [-4.618, 1.54, -5.995], [-4.613, 7.693, -5.986], [-1.544, 1.544, -5.986], [-7.695, 4.617, -5.985], [1.538, 4.62, -5.985], [-1.543, 3.086, -4.902], [-1.543, 6.16, -4.901], [-7.696, 6.158, -4.897], [1.54, 6.16, -4.897], [-4.614, 3.077, -4.901], [-4.614, 6.151, -4.902], [-7.697, 3.077, -4.897], [0.0, 0.0, -3.81], [0.0, 3.079, -3.81], [-6.157, 3.079, -3.81], [-6.157, 6.157, -3.81], [0.0, 6.157, -3.81], [-3.079, 3.079, -3.81], [-3.079, 6.157, -3.81], [0.0, 1.539, -2.721], [0.0, 4.618, -2.721], [-6.157, 4.618, -2.721], [-6.157, 7.696, -2.721], [-3.079, 1.539, -2.721], [-3.079, 4.618, -2.721], [-3.079, 7.696, -2.721], [-4.618, 7.696, -1.633], [-7.696, 4.618, -1.633], [-4.618, 1.539, -1.633], [-4.618, 4.618, -1.633], [1.539, 4.618, -1.633], [-1.539, 1.539, -1.633], [-1.539, 4.618, -1.633], [-7.696, 3.079, -0.544], [-7.696, 6.157, -0.544], [-4.618, 3.079, -0.544], [-4.618, 6.157, -0.544], [1.539, 6.157, -0.544], [-1.539, 3.079, -0.544], [-1.539, 6.157, -0.544], [-3.079, 6.157, 0.544], [-6.157, 3.079, 0.544], [0.0, 6.157, 0.544], [-3.079, 3.079, 0.544], [-6.157, 6.157, 0.544], [0.0, 0.0, 0.544], [0.0, 3.079, 0.544], [-3.079, 7.696, 1.633], [-6.157, 4.618, 1.633], [-3.079, 1.539, 1.633], [-3.079, 4.618, 1.633], [-6.157, 7.696, 1.633], [0.0, 1.539, 1.633], [0.0, 4.618, 1.633], [-1.539, 4.618, 2.721], [-4.618, 1.539, 2.721], [1.539, 4.618, 2.721], [-1.539, 1.539, 2.721], [-4.618, 4.618, 2.721], [-4.618, 7.696, 2.721], [-7.696, 4.618, 2.721], [-1.539, 6.157, 3.81], [-4.618, 3.079, 3.81], [1.539, 6.157, 3.81], [-1.539, 3.079, 3.81], [-4.618, 6.157, 3.81], [-7.696, 3.079, 3.81], [1.539, 3.079, 3.81], [0.0, 3.07, 4.899], [-0.0, 6.165, 4.9], [-6.157, 6.159, 4.898], [0.005, 0.008, 4.906], [-3.084, 3.07, 4.906], [-3.079, 6.154, 4.898], [-6.157, 3.078, 4.9], [-0.0, 4.617, 5.962], [-6.133, 7.702, 5.986], [-3.102, 4.611, 5.986], [-3.054, 7.692, 5.985], [-6.181, 4.621, 5.985], [-3.076, 1.537, 6.014], [-0.002, 1.541, 6.014], [1.545, 4.63, 7.037], [-1.545, 4.603, 7.037], [-4.664, 4.616, 7.073], [-4.572, 7.697, 7.074], [-7.7, 4.635, 7.114], [-1.536, 7.678, 7.115], [-1.539, 1.538, 7.123], [-4.618, 6.156, 8.155], [1.543, 3.124, 8.159], [-1.542, 6.109, 8.159], [1.538, 6.145, 8.173], [-1.538, 3.088, 8.174], [-7.669, 3.081, 8.182], [-4.645, 3.075, 8.182], [-3.084, 5.781, 9.21], [-6.151, 6.53, 9.211], [-0.007, 5.854, 9.236], [-6.14, 8.962, 9.228], [0.007, 3.378, 9.236], [-3.095, 3.35, 9.229], [-6.157, 3.08, 9.315], [0.138, 1.575, 11.291], [-3.219, 1.502, 11.29], [-3.143, 7.38, 11.309], [-6.093, 4.936, 11.313], [-3.56, 2.587, 15.013], [-6.419, 7.479, 14.948], [-1.784, 5.94, 14.956], [-8.161, 4.107, 15.019], [0.312, 4.883, 16.957], [-4.308, 6.429, 16.948], [-5.661, 3.636, 17.025], [-1.054, 2.088, 16.996], [-8.158, 4.144, 19.716], [-3.608, 2.621, 19.702], [-1.762, 5.938, 19.679], [-6.325, 7.465, 19.667]]}}, {"contact_face": "(10-11)", "contact_strains_percent": [0.3, -3.9], "area_angstrom2": 75.8, "formula": "C80Bi28Si88", "electron_barrier_eV": 0.69, "hole_barrier_eV": 1.53, "interface_energy_J_per_m2": 1.58, "k_mesh": [4, 4, 1], "largest_force_eV_per_angstrom": 0.084, "relaxation_settled": true, "thickest_mixed_layer_angstrom": 0.0, "contact_atoms": 28, "contact_atoms_over_3.6_angstrom_from_the_semiconductors": 16, "structure_from_the_learned_potential": {"lattice_angstrom": [[6.157, 6.157, 0.0], [-6.157, 6.157, 0.0], [4.379, -0.233, 39.021]], "species": ["Bi", "Bi", "Bi", "Bi", "Bi", "Bi", "Si", "Si", "Si", "Si", "Si", "Si", "Si", "Si", "C", "C", "C", "C", "C", "C", "C", "C", "Si", "Si", "Si", "Si", "Si", "Si", "Si", "Si", "C", "C", "C", "C", "C", "C", "C", "C", "Si", "Si", "Si", "Si", "Si", "Si", "Si", "Si", "C", "C", "C", "C", "C", "C", "C", "C", "Si", "Si", "Si", "Si", "Si", "Si", "Si", "Si", "C", "C", "C", "C", "C", "C", "C", "C", "Si", "Si", "Si", "Si", "Si", "Si", "Si", "Si", "C", "C", "C", "C", "C", "C", "C", "C", "Si", "Si", "Si", "Si", "Si", "Si", "Si", "Si", "C", "C", "C", "C", "C", "C", "C", "C", "Si", "Si", "Si", "Si", "Si", "Si", "Si", "Si", "C", "C", "C", "C", "C", "C", "C", "C", "Si", "Si", "Si", "Si", "Si", "Si", "Si", "Si", "C", "C", "C", "C", "C", "C", "C", "C", "Si", "Si", "Si", "Si", "Si", "Si", "Si", "Si", "C", "C", "C", "C", "C", "C", "C", "C", "Si", "Si", "Si", "Si", "Si", "Si", "Si", "Si", "C", "C", "C", "C", "C", "C", "C", "C", "Si", "Si", "Si", "Si", "Si", "Si", "Si", "Si", "Bi", "Bi", "Bi", "Bi", "Bi", "Bi", "Bi", "Bi", "Bi", "Bi", "Bi", "Bi", "Bi", "Bi", "Bi", "Bi", "Bi", "Bi", "Bi", "Bi", "Bi", "Bi"], "cartesian_positions_angstrom": [[-1.561, 10.72, -12.963], [1.597, 7.678, -12.965], [-1.524, 1.606, -12.965], [-4.683, 4.645, -12.964], [-3.051, 7.7, -12.4], [-0.022, 4.621, -12.4], [1.124, 7.697, -10.318], [4.194, 4.617, -10.315], [-1.12, 1.55, -10.317], [-4.207, 4.627, -10.319], [-1.295, 7.688, -10.297], [1.775, 4.607, -10.299], [-1.788, 4.634, -10.297], [1.3, 1.559, -10.3], [1.538, 9.24, -9.303], [4.617, 6.162, -9.306], [1.516, 6.176, -9.264], [-1.56, 9.254, -9.262], [-1.52, 3.069, -9.262], [-4.597, 6.149, -9.264], [-1.541, 6.162, -9.217], [1.538, 3.083, -9.214], [-0.005, 9.276, -8.194], [3.073, 6.196, -8.195], [3.082, 9.205, -8.194], [0.004, 12.284, -8.196], [-0.005, 6.144, -8.152], [-3.082, 9.223, -8.152], [-3.076, 6.178, -8.152], [0.002, 3.099, -8.152], [3.08, 4.638, -7.099], [0.0, 7.716, -7.099], [-0.003, 1.527, -7.1], [-3.081, 4.606, -7.098], [3.078, 7.7, -7.08], [0.0, 10.78, -7.08], [0.0, 4.622, -7.059], [-3.08, 7.7, -7.058], [1.536, 7.703, -5.994], [-4.615, 4.615, -5.993], [4.621, 7.694, -5.993], [4.615, 4.625, -5.993], [1.546, 4.625, -5.986], [1.532, 1.538, -5.987], [-1.545, 4.616, -5.987], [-1.533, 7.702, -5.986], [-1.54, 3.076, -4.902], [-1.54, 6.159, -4.901], [-4.618, 6.155, -4.902], [1.539, 3.08, -4.902], [1.539, 6.164, -4.902], [1.539, 9.237, -4.901], [-1.54, 9.242, -4.902], [4.617, 6.16, -4.901], [0.0, 0.0, -3.81], [0.0, 3.079, -3.81], [-3.079, 3.079, -3.81], [-3.079, 6.157, -3.81], [3.079, 3.079, -3.81], [3.079, 6.157, -3.81], [0.0, 6.157, -3.81], [0.0, 9.236, -3.81], [0.0, 1.539, -2.721], [0.0, 4.618, -2.721], [-3.079, 4.618, -2.721], [-3.079, 7.696, -2.721], [3.079, 4.618, -2.721], [3.079, 7.696, -2.721], [0.0, 7.696, -2.721], [0.0, 10.775, -2.721], [1.539, 10.775, -1.633], [1.539, 1.539, -1.633], [4.618, 7.696, -1.633], [-1.539, 4.618, -1.633], [-1.539, 7.696, -1.633], [4.618, 4.618, -1.633], [1.539, 4.618, -1.633], [1.539, 7.696, -1.633], [-4.618, 6.157, -0.544], [1.539, 3.079, -0.544], [-1.539, 3.079, -0.544], [-1.539, 6.157, -0.544], [-1.539, 9.236, -0.544], [4.618, 6.157, -0.544], [1.539, 6.157, -0.544], [1.539, 9.236, -0.544], [-3.079, 3.079, 0.544], [-3.079, 6.157, 0.544], [0.0, 0.0, 0.544], [0.0, 3.079, 0.544], [0.0, 6.157, 0.544], [0.0, 9.236, 0.544], [3.079, 3.079, 0.544], [3.079, 6.157, 0.544], [-3.079, 4.618, 1.633], [-3.079, 7.696, 1.633], [0.0, 1.539, 1.633], [0.0, 4.618, 1.633], [0.0, 7.696, 1.633], [0.0, 10.775, 1.633], [3.079, 4.618, 1.633], [3.079, 7.696, 1.633], [4.618, 7.696, 2.721], [-1.539, 4.618, 2.721], [-4.618, 4.618, 2.721], [1.539, 1.539, 2.721], [1.539, 4.618, 2.721], [1.539, 7.696, 2.721], [-1.539, 7.696, 2.721], [4.618, 4.618, 2.721], [-1.539, 3.079, 3.81], [-1.539, 6.157, 3.81], [-4.618, 6.157, 3.81], [1.539, 3.079, 3.81], [1.539, 6.157, 3.81], [1.539, 9.236, 3.81], [-1.539, 9.236, 3.81], [4.618, 6.157, 3.81], [0.002, -0.002, 4.898], [0.0, 3.075, 4.898], [-3.078, 3.075, 4.9], [-3.08, 6.155, 4.899], [3.08, 3.076, 4.899], [3.079, 6.155, 4.899], [0.001, 6.155, 4.898], [-0.001, 9.234, 4.898], [0.001, 10.773, 5.989], [-0.004, 7.695, 5.99], [0.001, 4.615, 5.989], [0.005, 1.536, 5.991], [3.084, 4.615, 5.991], [-3.077, 7.694, 5.992], [-3.082, 4.615, 5.991], [3.078, 7.693, 5.993], [-1.541, 4.618, 7.075], [1.543, 4.608, 7.075], [1.534, 7.7, 7.078], [4.623, 7.683, 7.076], [1.535, 10.768, 7.082], [-1.541, 7.689, 7.083], [1.544, 1.538, 7.083], [-1.533, 10.773, 7.082], [-1.538, 3.072, 8.147], [1.539, 6.154, 8.147], [-1.535, 9.231, 8.169], [-4.62, 6.153, 8.169], [-1.552, 6.152, 8.184], [1.523, 9.236, 8.19], [1.554, 3.074, 8.186], [4.635, 6.147, 8.189], [-3.061, 3.072, 9.239], [3.062, 6.151, 9.239], [-0.016, 3.076, 9.242], [0.018, 6.146, 9.242], [-3.111, 6.146, 9.277], [-3.043, 9.233, 9.277], [-6.122, 6.155, 9.289], [-0.033, 9.224, 9.29], [3.08, 7.69, 10.3], [0.0, 4.611, 10.306], [-3.089, 4.595, 10.349], [3.09, 4.628, 10.348], [0.013, 1.557, 10.357], [-0.012, 7.666, 10.358], [-3.079, 7.69, 10.383], [-0.0, 10.768, 10.411], [1.529, 4.341, 11.379], [-1.528, 4.879, 11.381], [4.598, 7.465, 11.386], [1.561, 7.912, 11.387], [1.553, 10.327, 11.397], [4.604, 5.05, 11.398], [1.541, 1.919, 11.416], [-1.54, 7.299, 11.412], [1.501, 6.04, 13.494], [-1.502, 3.183, 13.499], [1.747, 10.53, 14.052], [4.412, 4.852, 14.046], [-4.564, 7.409, 14.046], [-1.582, 7.973, 14.05], [3.111, 7.746, 17.262], [-1.515, 6.178, 17.286], [0.034, 10.817, 17.375], [1.566, 3.149, 17.26], [1.108, 5.753, 18.799], [-3.514, 4.147, 18.848], [-2.038, 8.76, 18.817], [-0.463, 1.136, 18.822], [1.018, 8.701, 21.438], [-3.618, 7.168, 21.42], [4.081, 5.632, 21.428], [-0.547, 4.075, 21.423], [-1.028, 6.675, 22.952], [0.518, 11.294, 22.948], [2.05, 3.606, 22.951], [3.61, 8.217, 22.97]]}, "structure_relaxed_in_r2scan": {"lattice_angstrom": [[6.157, 6.157, 0.0], [-6.157, 6.157, 0.0], [4.395, -0.315, 38.96]], "species": ["Bi", "Bi", "Bi", "Bi", "Bi", "Bi", "Si", "Si", "Si", "Si", "Si", "Si", "Si", "Si", "C", "C", "C", "C", "C", "C", "C", "C", "Si", "Si", "Si", "Si", "Si", "Si", "Si", "Si", "C", "C", "C", "C", "C", "C", "C", "C", "Si", "Si", "Si", "Si", "Si", "Si", "Si", "Si", "C", "C", "C", "C", "C", "C", "C", "C", "Si", "Si", "Si", "Si", "Si", "Si", "Si", "Si", "C", "C", "C", "C", "C", "C", "C", "C", "Si", "Si", "Si", "Si", "Si", "Si", "Si", "Si", "C", "C", "C", "C", "C", "C", "C", "C", "Si", "Si", "Si", "Si", "Si", "Si", "Si", "Si", "C", "C", "C", "C", "C", "C", "C", "C", "Si", "Si", "Si", "Si", "Si", "Si", "Si", "Si", "C", "C", "C", "C", "C", "C", "C", "C", "Si", "Si", "Si", "Si", "Si", "Si", "Si", "Si", "C", "C", "C", "C", "C", "C", "C", "C", "Si", "Si", "Si", "Si", "Si", "Si", "Si", "Si", "C", "C", "C", "C", "C", "C", "C", "C", "Si", "Si", "Si", "Si", "Si", "Si", "Si", "Si", "C", "C", "C", "C", "C", "C", "C", "C", "Si", "Si", "Si", "Si", "Si", "Si", "Si", "Si", "Bi", "Bi", "Bi", "Bi", "Bi", "Bi", "Bi", "Bi", "Bi", "Bi", "Bi", "Bi", "Bi", "Bi", "Bi", "Bi", "Bi", "Bi", "Bi", "Bi", "Bi", "Bi"], "cartesian_positions_angstrom": [[-1.651, 10.662, -12.95], [1.681, 7.721, -12.962], [-1.44, 1.66, -12.939], [-4.766, 4.596, -12.958], [-3.002, 7.703, -12.393], [-0.07, 4.604, -12.39], [1.147, 7.694, -10.321], [4.2, 4.607, -10.312], [-1.124, 1.551, -10.31], [-4.23, 4.623, -10.323], [-1.281, 7.686, -10.28], [1.774, 4.594, -10.282], [-1.801, 4.629, -10.279], [1.303, 1.563, -10.284], [1.54, 9.236, -9.296], [4.618, 6.156, -9.309], [1.511, 6.167, -9.265], [-1.562, 9.247, -9.256], [-1.517, 3.069, -9.253], [-4.59, 6.149, -9.262], [-1.54, 6.159, -9.209], [1.539, 3.078, -9.196], [-0.004, 9.273, -8.188], [3.073, 6.194, -8.196], [3.083, 9.198, -8.188], [0.005, 12.278, -8.195], [-0.004, 6.139, -8.149], [-3.08, 9.218, -8.144], [-3.075, 6.175, -8.148], [0.001, 3.097, -8.143], [3.083, 4.636, -7.094], [0.001, 7.711, -7.093], [-0.003, 1.522, -7.094], [-3.082, 4.602, -7.093], [3.076, 7.694, -7.074], [0.002, 10.776, -7.075], [0.0, 4.62, -7.049], [-3.079, 7.696, -7.05], [1.534, 7.7, -5.991], [-4.614, 4.614, -5.991], [4.621, 7.69, -5.993], [4.616, 4.625, -5.992], [1.548, 4.623, -5.987], [1.531, 1.535, -5.987], [-1.548, 4.613, -5.986], [-1.533, 7.701, -5.985], [-1.539, 3.073, -4.899], [-1.539, 6.156, -4.899], [-4.617, 6.154, -4.898], [1.54, 3.079, -4.9], [1.539, 6.16, -4.898], [1.539, 9.235, -4.898], [-1.539, 9.241, -4.9], [4.618, 6.158, -4.897], [0.0, 0.0, -3.81], [0.0, 3.079, -3.81], [-3.079, 3.079, -3.81], [-3.079, 6.157, -3.81], [3.079, 3.079, -3.81], [3.079, 6.157, -3.81], [0.0, 6.157, -3.81], [0.0, 9.236, -3.81], [0.0, 1.539, -2.721], [0.0, 4.618, -2.721], [-3.079, 4.618, -2.721], [-3.079, 7.696, -2.721], [3.079, 4.618, -2.721], [3.079, 7.696, -2.721], [0.0, 7.696, -2.721], [0.0, 10.775, -2.721], [1.539, 10.775, -1.633], [1.539, 1.539, -1.633], [4.618, 7.696, -1.633], [-1.539, 4.618, -1.633], [-1.539, 7.696, -1.633], [4.618, 4.618, -1.633], [1.539, 4.618, -1.633], [1.539, 7.696, -1.633], [-4.618, 6.157, -0.544], [1.539, 3.079, -0.544], [-1.539, 3.079, -0.544], [-1.539, 6.157, -0.544], [-1.539, 9.236, -0.544], [4.618, 6.157, -0.544], [1.539, 6.157, -0.544], [1.539, 9.236, -0.544], [-3.079, 3.079, 0.544], [-3.079, 6.157, 0.544], [0.0, 0.0, 0.544], [0.0, 3.079, 0.544], [0.0, 6.157, 0.544], [0.0, 9.236, 0.544], [3.079, 3.079, 0.544], [3.079, 6.157, 0.544], [-3.079, 4.618, 1.633], [-3.079, 7.696, 1.633], [0.0, 1.539, 1.633], [0.0, 4.618, 1.633], [0.0, 7.696, 1.633], [0.0, 10.775, 1.633], [3.079, 4.618, 1.633], [3.079, 7.696, 1.633], [4.618, 7.696, 2.721], [-1.539, 4.618, 2.721], [-4.618, 4.618, 2.721], [1.539, 1.539, 2.721], [1.539, 4.618, 2.721], [1.539, 7.696, 2.721], [-1.539, 7.696, 2.721], [4.618, 4.618, 2.721], [-1.539, 3.079, 3.81], [-1.539, 6.157, 3.81], [-4.618, 6.157, 3.81], [1.539, 3.079, 3.81], [1.539, 6.157, 3.81], [1.539, 9.236, 3.81], [-1.539, 9.236, 3.81], [4.618, 6.157, 3.81], [0.002, -0.0, 4.899], [-0.001, 3.078, 4.899], [-3.078, 3.078, 4.901], [-3.08, 6.157, 4.9], [3.08, 3.077, 4.9], [3.078, 6.156, 4.901], [0.001, 6.156, 4.899], [-0.002, 9.234, 4.899], [-0.0, 10.774, 5.986], [-0.002, 7.695, 5.99], [0.0, 4.617, 5.988], [0.003, 1.538, 5.989], [3.084, 4.616, 5.989], [-3.079, 7.695, 5.992], [-3.085, 4.618, 5.99], [3.079, 7.695, 5.992], [-1.543, 4.623, 7.073], [1.544, 4.61, 7.074], [1.534, 7.704, 7.078], [4.624, 7.686, 7.078], [1.531, 10.771, 7.082], [-1.542, 7.69, 7.082], [1.541, 1.543, 7.083], [-1.531, 10.776, 7.082], [-1.535, 3.077, 8.14], [1.536, 6.155, 8.14], [-1.534, 9.232, 8.166], [-4.622, 6.156, 8.167], [-1.555, 6.155, 8.182], [1.52, 9.241, 8.186], [1.556, 3.077, 8.183], [4.638, 6.148, 8.186], [-3.06, 3.078, 9.23], [3.061, 6.154, 9.229], [-0.015, 3.082, 9.239], [0.017, 6.149, 9.238], [-3.117, 6.152, 9.277], [-3.039, 9.237, 9.275], [-6.12, 6.16, 9.293], [-0.036, 9.229, 9.292], [3.079, 7.694, 10.275], [0.002, 4.615, 10.304], [-3.088, 4.595, 10.343], [3.089, 4.635, 10.344], [0.015, 1.569, 10.356], [-0.012, 7.663, 10.353], [-3.078, 7.695, 10.382], [-0.0, 10.772, 10.417], [1.531, 4.345, 11.372], [-1.53, 4.887, 11.369], [4.592, 7.47, 11.36], [1.566, 7.919, 11.36], [1.558, 10.341, 11.407], [4.599, 5.046, 11.407], [1.542, 1.909, 11.427], [-1.54, 7.323, 11.424], [1.504, 6.05, 13.481], [-1.507, 3.179, 13.477], [1.764, 10.506, 14.037], [4.39, 4.888, 14.041], [-4.55, 7.385, 14.058], [-1.603, 8.009, 14.056], [3.097, 7.747, 17.191], [-1.519, 6.16, 17.253], [0.044, 10.824, 17.349], [1.542, 3.171, 17.239], [1.106, 5.774, 18.798], [-3.511, 4.127, 18.85], [-2.05, 8.758, 18.802], [-0.5, 1.138, 18.809], [1.031, 8.694, 21.432], [-3.615, 7.196, 21.441], [4.078, 5.626, 21.419], [-0.542, 4.089, 21.445], [-1.026, 6.696, 22.995], [0.508, 11.292, 22.974], [2.057, 3.641, 23.01], [3.605, 8.207, 23.015]]}}], "notes_on_the_results": {"notes": ["the search could add or remove atoms at the chemical potentials given, as if from a reservoir, and the interface energy includes what that gained; had the two crystals been their only source, with pure elements left over, the same cells would give 1.87 J/m², or less if those elements reacted in turn"]}, "run_times": ["structure search with the learned potential PET-MAD, 2 runs (157 to 196 atoms): 692 to 757 s each on 16 vCPUs (AMD EPYC).", "r²SCAN relaxation in our DFT code, 2 runs (157 to 196 atoms): 111 to 146 s each on 16 vCPUs (AMD EPYC, Intel Xeon).", "r²SCAN single point in our DFT code (157 atoms): 463 s on 16 vCPUs (Intel Xeon).", "r²SCAN single point in our DFT code (196 atoms): 207 s on 16 vCPUs (Intel Xeon)."]}